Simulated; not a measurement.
{"formula": "Sr2ZrWO6", "space_group": "P-1", "property": "electric field gradients and quadrupole couplings", "method": {"name": "r²SCAN+U (U = 3 eV on W)", "program": "dft", "known_error": "In our tests on 74 crystals, none a known magnet or with a U, 83 quadrupole couplings lay typically 10% from the measured ones, but small ones can be far off, and in four salts with nearly degenerate d orbitals Fe's Mössbauer splittings were mostly 1.6 to 3 times too large."}, "notes": ["The gradients are for atoms at rest. Vzz is the tensor's principal value of largest size. A coupling is the size of eQVzz/h, for the isotope's tabulated quadrupole moment Q (Stone, IAEA, INDC(NDS)-0833, 2021). A site's number counts its element's sites in the structure's order.", "Spin–orbit coupling is left out, which can move the gradients at and beside W. In our tests it moved some heavy elements' by next to nothing, and Bi's in Bi₂Se₃ by over half.", "We haven't compared a gradient at W with measurement, so the known error doesn't cover it.", "The gradients are those of the magnetic state, whose order, uneven filling of the orbitals or slight distortion can give a site a gradient or an asymmetry that the structure's symmetry forbids. Where it makes a site's atoms differ, the largest is given. An NQR line leaves out the hyperfine field of that order, which would split it.", "The remaining notes are on the crystal's structure and ground state.", "The gap in r²SCAN+U may be too narrow, but a U on Mo or W can also open a gap in a crystal that is really a metal.", "The magnetic orders were compared without spin–orbit coupling, which is strong on W, and can change which is lowest.", "r²SCAN+U can choose the wrong magnetic order, or give one to a crystal that really has none."], "caution": "Some of these results are doubtful; see the notes after them.", "values": {"sites": {"Sr": {"Vzz_1e21_V_per_m2": -4.11, "asymmetry": 0.23, "isotope": "87Sr", "quadrupole_coupling_size_MHz": 30.3, "highest_NQR_line_MHz": 5.04}, "Zr": {"Vzz_1e21_V_per_m2": -2.42, "asymmetry": 0.03, "isotope": "91Zr", "quadrupole_coupling_size_MHz": 10.3, "highest_NQR_line_MHz": 3.09}, "W": {"Vzz_1e21_V_per_m2": -17.3, "asymmetry": 0.08}, "O1": {"Vzz_1e21_V_per_m2": -2.03, "asymmetry": 0.97, "isotope": "17O", "quadrupole_coupling_size_MHz": 1.26, "highest_NQR_line_MHz": 0.334}, "O2": {"Vzz_1e21_V_per_m2": 2.36, "asymmetry": 0.07, "Vzz_axis": "towards a neighbouring W", "isotope": "17O", "quadrupole_coupling_size_MHz": 1.46, "highest_NQR_line_MHz": 0.438}, "O3": {"Vzz_1e21_V_per_m2": -2.07, "asymmetry": 0.93, "Vzz_axis": "at 90° to its shortest bond (to W)", "isotope": "17O", "quadrupole_coupling_size_MHz": 1.28, "highest_NQR_line_MHz": 0.342}}}, "structure": {"cell": {"a": 5.68, "b": 5.681, "c": 5.748, "alpha": 119.2, "beta": 119.33, "gamma": 89.87}, "sites": [["Sr", "2i", 0.246, 0.7433, 0.4983], ["Zr", "1a", 0, 0, 0], ["W", "1e", 0.5, 0.5, 0], ["O", "2i", 0.2035, 0.304, 0.9978], ["O", "2i", 0.2258, 0.2708, 0.4983], ["O", "2i", 0.3234, 0.8132, 0.0381]], "relaxed_in": "r²SCAN+U (U = 3 eV on W)", "starting_structure": "a calculated one from the Alexandria database"}, "ground_state": {"method": "r²SCAN+U", "program": "dft", "energy_above_hull_meV_per_atom": 48, "magnetic_order": "antiferromagnetic"}, "notes_on_the_results": {"notes": ["By Löwdin's projections, O1's p orbital along the axis of Vzz holds 1.71 electrons, and the two across it 1.65 each on average; O2's p orbital along the axis of Vzz holds 1.62 electrons, and the two across it 1.70 each on average; O3's p orbital along the axis of Vzz holds 1.71 electrons, and the two across it 1.65 each on average. These counts move charge from anions to cations, so they compare only between sites with like neighbours, and to about 0.03 electron. In our tests an imbalance of under 0.2 electron followed the gradient poorly.", "Where the asymmetry is near 1, Vzz's sign and axis say little.", "The remaining notes are on the crystal's structure and ground state.", "The lowest calculated mixture of competing phases rests on the fitted energy of W, with which that metal's compounds are usually off by 0.1 eV for each of its atoms, and seldom by over 0.3. Alloys and other metal-rich compounds of W are left out in r²SCAN+U, and one of them might lower the mixture.", "The electrons with a U may settle in several states, and this is the lowest that a search found in this cell."]}, "run_times": {"this_property": ["r²SCAN+U single point with electric field gradients (20 atoms, 150 k-points, spin-polarised): 55 s on 16 vCPUs (AMD EPYC).", "r²SCAN+U single point (20 atoms, 150 k-points, spin-polarised): 85 s on 16 vCPUs (AMD EPYC).", "Together these used 37 vCPU-minutes."]}}